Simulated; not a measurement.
{"formula": "MgSe", "space_group": "F-43m", "property": "Seebeck coefficient against doping and temperature", "of": {"carriers": "holes"}, "method": {"name": "Boltzmann equation at a constant relaxation time, on HSE06's bands with spin–orbit coupling, as our own script fitted them to its levels and r²SCAN's", "program": "The DFT code and BoltzTraP2 26.3.1"}, "notes": ["BoltzTraP2 interpolated the bands from 69 k-points that symmetry leaves distinct, and misses further points near the edges by about 1 meV.", "Each mass is that of one parabolic band with as many holes and the same conductivity or Seebeck coefficient.", "While one sign of carrier conducts, the coefficient depends on how the relaxation time changes with energy, and not on its length. The second set of values has scattering in proportion to the density of states, which in doped crystals missed measurements by more, nearly always falling short, and sometimes had the wrong sign.", "Doping only moves the Fermi level in the static crystal's bands, which is crude at 10²¹ per cm³. Phonon drag and polarons are left out, and whether the crystal can be so doped or so heated isn't calculated.", "The remaining notes are on the crystal's structure and ground state.", "The gap in r²SCAN+rVV10 is typically 20 to 30% too narrow, by our tests."], "caution": "Some of these results are doubtful; see the notes after them.", "structure": {"cell": {"a": 5.928}, "sites": [["Mg", "4a", 0, 0, 0], ["Se", "4c", 0.25, 0.25, 0.25]], "relaxed_in": "r²SCAN+rVV10", "starting_structure": "a calculated one from the Open Quantum Materials Database"}, "values": {"net_doping_per_cm3": [1e+18, 1e+19, 1e+20, 1e+21], "seebeck_coefficient_microvolt_per_K": {"300 K": [595, 398, 210, 77], "600 K": [701, 504, 309, 143], "900 K": [770, 572, 376, 197]}, "seebeck_coefficient_with_scattering_by_density_of_states_microvolt_per_K": {"300 K": [532, 336, 154, 39], "600 K": [631, 433, 240, 83], "900 K": [691, 493, 298, 124]}, "conductivity_over_relaxation_time_1e18_per_ohm_m_s": {"300 K": [0.021, 0.21, 2.0, 18], "600 K": [0.019, 0.19, 1.9, 18], "900 K": [0.018, 0.18, 1.8, 17]}, "fermi_level_below_the_valence_band_top_eV": {"300 K": [-0.11, -0.05, 0.02, 0.14], "600 K": [-0.29, -0.17, -0.04, 0.12], "900 K": [-0.49, -0.31, -0.12, 0.09]}, "conductivity_mass_in_electron_masses": {"300 K": [1.3, 1.3, 1.4, 1.5], "600 K": [1.5, 1.5, 1.5, 1.6], "900 K": [1.6, 1.6, 1.6, 1.6]}, "seebeck_mass_in_electron_masses": {"300 K": [2.2, 2.2, 2.2, 2.7], "600 K": [2.5, 2.5, 2.5, 2.9], "900 K": [2.8, 2.8, 2.9, 3.1]}, "highest_power_factor_over_relaxation_time_1e10_W_per_m_K2_s": {"300 K": 11, "600 K": 36, "900 K": 67}, "doping_at_that_power_factor_per_cm3": {"300 K": 5e+20, "600 K": 1e+21, "900 K": 1e+21}, "seebeck_coefficient_at_that_power_factor_microvolt_per_K": {"300 K": 105, "600 K": 143, "900 K": 197}, "gap_of_these_bands_eV": 3.53}, "ground_state": {"method": "r²SCAN+rVV10", "program": "dft", "energy_above_hull_meV_per_atom": 24, "magnetic_order": "none"}, "notes_on_the_results": {"notes": ["The bands are r²SCAN's, corrected by a fit to HSE06's own levels at 58 k-points. Near the edges the fit misses a point that is left out of it by about 1 meV, on average.", "The bands have a gap of 3.53 eV, against a gap of 3.26 eV in r²SCAN with spin–orbit coupling.", "Within 0.3 eV of their top, the valence bands have maxima at Γ (one valley, shared by 2 bands).", "The highest power factor is sought among the dopings of 10¹⁷ to 10²¹ per cm³ that give the coefficient the carriers' own sign, and leave the Fermi level within 0.5 eV of the gap. At 600 and 900 K it is still rising at one of those limits.", "The remaining notes are on the crystal's structure and ground state.", "The crystal lies 24 meV per atom above another structure of this formula, a measured one (COD 9008673) in space group Fm-3m."], "on_the_method": {"known_error": "In our only tests with gaps over 1 eV in r²SCAN, on three oxides and TiCoSb, whose gaps reach 2.2 eV, it fell short of all 14 measured coefficients, typically by a third."}}, "run_times": {"this_property": ["r²SCAN single point, 2 runs (2 atoms): 3 s (9×9×9 k-mesh) and 4 s (6×6×6 k-mesh) on 4 vCPUs (AMD EPYC).", "r²SCAN single point with band energies, 2 runs (2 atoms, 6×6×6 k-mesh): 3 s (bands at 45 k-points) and 5 s (bands at 2 k-points) on 4 vCPUs (AMD EPYC).", "r²SCAN+SOC single point with band energies, 4 runs (2 atoms, 6×6×6 k-mesh): from 4 s (bands at 35 k-points) to 8 s (bands at 57 k-points) on 4 vCPUs (AMD EPYC), summing to 21 s.", "Gaussian-process model of a hybrid's correction to the bands, 3 runs: 1 to 2 s each on 4 vCPUs (AMD EPYC), summing to 4 s.", "HSE06+SOC single point with band energies, 2 runs (2 atoms, 5×5×5 k-mesh, light settings): 19 s (bands at 20 k-points) and 22 s (bands at 28 k-points) on 16 vCPUs (AMD EPYC).", "BoltzTraP2, band interpolation and Boltzmann transport (2 atoms, 8 bands, 69 irreducible k-points): 10 s on 4 vCPUs (AMD EPYC).", "BoltzTraP2, band interpolation and search for valleys (2 atoms, 8 bands, 69 irreducible k-points): 4 s on 4 vCPUs (AMD EPYC).", "Together these used 15 vCPU-minutes."]}}